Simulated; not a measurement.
{"formula": "VRu5Ga4", "space_group": "P4/mmm", "property": "optical response and colour of a metal", "method": {"name": "r²SCAN", "program": "dft", "known_error": "In our tests on 21 metals, its reflectance near 633 nm missed the measured one by 4 percentage points in the median, but by 19 to 28 in copper, TiN and AuAl₂, and in an earlier test by 38 in VN."}, "notes": ["The spectrum is that of independent particles, without local fields or spin–orbit coupling. The free electrons' damping isn't calculated, but taken as 0.1 eV. The transitions between bands are smeared by 0.1 eV, and their lifetimes, which would smooth peaks and dips, are left out.", "A reflectance is a flat surface's at normal incidence, and the colour is that of its mirror reflection in daylight. They and ε are means over polarisations. The film is free-standing and has that mean ε, and the sunlight is AM1.5G. The sphere is far smaller than the wavelength, and a value for a range is a mean over photon energy. The dip is the lowest clear local minimum from 390 to 750 nm, and its place is only rough.", "The lowest plasmon is taken as the first energy at which ε₁ rises through zero with an ε₂ under 2, or under 5 if that zero is sharp. The strongest peak of energy loss can lie far higher. Over 8 eV ε₁ often grazes zero, so the plasmon can be many eV wide, and another zero could have counted. Its energy hasn't been tested against measurement."], "values": {"unscreened_plasma_energy_of_free_electrons_eV": 5.18, "least_unscreened_plasma_energy_over_polarisations_eV": 2.8, "polarisation_of_plasmon_and_onset": "across c", "lowest_plasmon_eV": 20.07, "interband_onset_eV": null, "reflectance_percent": {"450 nm": 53, "550 nm": 50, "633 nm": 49, "650 nm": 50}, "permittivity_at_633_nm": {"ε1": 4.3, "ε2": 19}, "dip_in_reflectance": {"wavelength_nm": 600, "reflectance_percent": 49}, "interband_ε2": {"0.5 eV": 53, "0.75 eV": 40, "1 eV": 27, "1.25 eV": 17, "1.5 eV": 18, "2 eV": 18, "3 eV": 19, "5 eV": 7.8}, "colour_CIELAB": {"L*": 76, "a*": 1, "b*": -3, "C*": 4}, "sunlight_absorbed_by_an_opaque_piece_percent": 43, "daylight_through_a_10_nm_film_percent": 23, "width_of_hyperbolic_range_eV": 0.0, "absorption_of_a_small_sphere_in_water_um2_per_um3": {"400 to 700 nm": 11, "700 to 1350 nm": 6.3}, "mean_interband_ε2_from_800_to_2500_nm": 29}, "structure": {"cell": {"a": 3.003, "c": 14.919}, "sites": [["V", "1a", 0, 0, 0], ["Ru", "1d", 0.5, 0.5, 0.5], ["Ru", "2h", 0.5, 0.5, 0.0963], ["Ru", "2h", 0.5, 0.5, 0.2974], ["Ga", "2g", 0, 0, 0.2012], ["Ga", "2g", 0, 0, 0.3997]], "relaxed_in": "r²SCAN", "starting_structure": "a calculated one from the Alexandria database"}, "ground_state": {"method": "r²SCAN", "program": "dft", "energy_above_hull_meV_per_atom": 33, "magnetic_order": "none"}, "notes_on_the_results": {"notes": ["The free electrons' plasma energy is 5.18 eV (6.0 across c and 2.8 along c). The plasmon is given for light polarised across c, where the crystal conducts best. That polarisation's ε₁ first rises through zero at 1.28 eV, but with an ε₂ of 15 that is too damped to count as a plasmon. The lowest zero that is sharp, or has little loss, is the plasmon at 20.07 eV.", "Up to 8 eV, the mean ε₂ of the transitions between bands has a local peak of 22 at 2.7 eV. For light polarised across c, the ε₂ of the transitions between bands is already over 1 at 0.3 eV, the lowest energy that is looked at, so no onset is given. A clear window, in which it stays under 1 just above the plasmon, is looked for only where the plasmon lies under 5 eV.", "The absorption of a small sphere of it in water has no strong, clear peak between 0.5 and 5 eV, but rises to 67 μm² per μm³ by 5 eV. The sphere's plasmon needs ε₁ near −3.5 and a small ε₂.", "From 3.06 eV to 4.04 eV, ε₁ is negative for one polarisation and positive for another, and that is the widest of several such stretches. But to count as hyperbolic it has to be larger in size than ε₂ in both, and no such range is 0.05 eV wide. Within that stretch it comes nearest at 3.33 eV, where ε is −2.7 + 15i across c and 2.4 + 14i along c."]}, "run_times": {"this_property": ["r²SCAN single point with independent-particle optics (10 atoms, 392 k-points, 147 bands, k·p interpolation between the k-points): 1.8 min on 4 vCPUs (AMD EPYC)."]}}